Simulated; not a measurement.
{"formula": "V4Cr5", "space_group": "I4/mmm", "property": "magnetic moments under pressure", "method": {"name": "r²SCAN, from cells of slightly less and more volume with the shape and atoms relaxed, at 0 K", "program": "dft", "known_error": "In our tests of r²SCAN on three strongly magnetic metals, the net moment's fall with pressure was within 12% of the measured one in two of them, but three times too small in YFe₂, and in 29 crystals whose d ln m/d ln V was 1 or more, another meta-GGA found no magnetic order in half, and typically differed by a factor of two in the rest."}, "notes": ["r²SCAN can give V, Cr or Mn moments that are too large, or that the real metal lacks, and may then make it far too soft. In one test, on ten metals in which a third or more of the atoms were of those elements and had at least 1 μB, three bulk moduli were 24 to 43% below the measured ones, and the rest within 18%.", "The remaining notes are on the crystal's structure and ground state.", "r²SCAN puts the magnetic metals Cr, Fe and Co too low in energy beside many of their compounds, so one that has been made can seem unstable, most of all where that element is among its competing phases.", "r²SCAN can give a metal moments that are too large, or that the real one lacks, and can choose the wrong order."], "caution": "Some of these results are doubtful; see the notes after them.", "values": {"log_moment_slope_with_log_volume": 4.74, "hydrostatic_bulk_modulus_GPa": 104}, "structure": {"cell": {"a": 8.859, "c": 2.918}, "sites": [["V", "8i", 0.3296, 0, 0], ["Cr", "2a", 0, 0, 0], ["Cr", "8h", 0.3334, 0.3334, 0]], "relaxed_in": "r²SCAN", "starting_structure": "a calculated one from the Alexandria database"}, "ground_state": {"method": "r²SCAN", "program": "dft", "energy_above_hull_meV_per_atom": 55, "magnetic_order": "antiferromagnetic"}, "notes_on_the_results": {"notes": ["With 2% less and more volume (steps of 0.02 in ln V), and the shape and atoms relaxed, in the same magnetic order, the pressure changes by +2.21 and −1.95 GPa, which is a bulk modulus of 104 GPa. Each 1% of volume changes a by 0.40% and c by 0.21%.", "The integral of the spin density's size, which is 1.52 μB per atom, changes by −9.83% when squeezed and by +9.14% when stretched, so d ln m/d ln V is 4.74.", "Its elastic constants didn't settle whether the structure is mechanically stable, and these results are for it with its symmetry kept."]}, "run_times": {"this_property": ["r²SCAN relaxation in a fixed cell, 7 runs (18 atoms, 384 k-points, spin-polarised): from 22 s to 63 s (both of those: 3 steps) on 16 vCPUs, summing to 4.7 min."]}}